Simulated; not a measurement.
{"material": "amorphous Sc₀.₉Al₀.₁O₁.₅ on GaN", "family": "amorphous insulators on GaN and silicon carbide", "design": {"channel": "GaN", "host": "Sc", "guest": "Al", "share": 0.1, "nitrogen": 0}, "what": "one periodic stack of amorphous Sc₀.₉Al₀.₁O₁.₅ and GaN(0001), with two interfaces", "formula": "Al5Ga120Sc41H18N120O78", "method": "Quenched from the melt with the learned potential PET-MAD, and partly relaxed in r²SCAN with the channel's inner planes held. The barriers use this stack's line-up, HSE06 edges for the channel, and dielectric-dependent PBE0 edges for the vibrating glass. The channel is two mirrored halves, whose backs are capped with hydrogen and face each other across a gap.", "check_against_measurements": {"summary": "Barriers for holes were compared with 18 photoemission values from three groups, mostly of simple oxides on GaN. A change of insulator within one group's values was 0.63 eV off, against 1.03 eV for predicting no change, but among the metal oxides alone it was hardly better than predicting no change. Barriers for electrons failed the same check (1.6 eV off, no better than no change), and oxynitrides, the interface's own dipole and the other properties are unchecked.", "properties": {"barrier for holes": {"bar": "missed, with an error in a change of 0.63 eV, where 0.5 was allowed and predicting no change gives 1.03", "least_change_taken_as_resolved": "0.65 eV"}}, "failed": {"barrier for electrons": "an error in a change of 1.63 eV, against a bar of 0.50 and 1.60 for predicting no change"}}, "known_limit": "Against 12 measured cases on GaN and SiC, ten of this method's conduction edges were within about 0.8 eV, as often high as low. MgO's was about 3 eV too low, and that of an oxide of Al and Ti 1.5 eV too high. So a change in the barrier for electrons between insulators was no better than predicting none.", "caveats": ["By our own rule, a cell is partly crystallised if its cations' strongest Bragg peak is over half a perfect crystal's. Glassy ones have 0.15 to 0.4 of it, and some lie between.", "The hybrid's gaps of these glasses can miss those of real films by about 2 eV either way. Silica's is 9.9 eV against a measured 8.9 (Afanas'ev and Stesmans, 2000), and MgO's barriers on GaN are 2.3 eV for holes and 0.1 for electrons, against a measured 1.2 and 2.8 (Supardan and colleagues, 2019)."], "quench_ps": 13.8, "partly_crystallised": false, "strongest_bragg_peak_of_the_cations": 0.446, "barriers_ev": {"electrons": 2.059, "holes": 0.745}, "r2scan_gap_at_one_k_point_ev": 2.358, "largest_force_left_ev_angstrom": 0.101, "structure_from_learned_potential": {"lattice_angstrom": [[9.567, 5.524, 0.0], [-9.567, 5.524, 0.0], [0.0, 0.0, 46.699]], "sites_fractional": [["Ga", 0.0026, 0.5036, 0.6003], ["Ga", 0.1678, 0.8329, 0.6001], ["Ga", 0.9981, 0.0024, 0.6017], ["Ga", 0.1657, 0.3359, 0.5999], ["Ga", 0.3317, 0.6688, 0.6022], ["Ga", 0.3343, 0.1684, 0.5984], ["Ga", 0.5024, 0.504, 0.6003], ["Ga", 0.6678, 0.8347, 0.603], ["Ga", 0.5025, 0.0005, 0.601], ["Ga", 0.6667, 0.3336, 0.5999], ["Ga", 0.8329, 0.6689, 0.6004], ["Ga", 0.8343, 0.1691, 0.6026], ["N", 0.1673, 0.6678, 0.5865], ["N", 0.3352, 1.0, 0.5871], ["N", 0.1651, 0.1672, 0.5869], ["N", 0.3341, 0.5032, 0.5878], ["N", 0.5012, 0.8333, 0.588], ["N", 0.5014, 0.336, 0.5863], ["N", 0.6687, 0.6715, 0.5869], ["N", 0.8321, 0.0017, 0.5883], ["N", 0.6675, 0.1668, 0.5873], ["N", 0.8342, 0.5021, 0.5873], ["N", 0.0014, 0.8367, 0.5876], ["N", 0.9978, 0.3349, 0.587], ["Ga", 0.167, 0.6666, 0.545], ["Ga", 0.334, 0.9996, 0.545], ["Ga", 0.1658, 0.1663, 0.545], ["Ga", 0.3336, 0.5008, 0.5455], ["Ga", 0.5004, 0.833, 0.5459], ["Ga", 0.5006, 0.3341, 0.5448], ["Ga", 0.6671, 0.6678, 0.5453], ["Ga", 0.8328, 0.0001, 0.546], ["Ga", 0.6671, 0.1664, 0.5454], ["Ga", 0.8337, 0.5005, 0.5452], ["Ga", 0.0002, 0.8341, 0.5454], ["Ga", 0.9991, 0.3331, 0.5453], ["N", 0.0, 0.5, 0.5315], ["N", 0.1667, 0.8333, 0.5315], ["N", 0.0, 0.0, 0.5315], ["N", 0.1667, 0.3333, 0.5315], ["N", 0.3333, 0.6667, 0.5315], ["N", 0.3333, 0.1667, 0.5315], ["N", 0.5, 0.5, 0.5315], ["N", 0.6667, 0.8333, 0.5315], ["N", 0.5, 0.0, 0.5315], ["N", 0.6667, 0.3333, 0.5315], ["N", 0.8333, 0.6667, 0.5315], ["N", 0.8333, 0.1667, 0.5315], ["Ga", 0.0, 0.5, 0.4896], ["Ga", 0.1667, 0.8333, 0.4896], ["Ga", 0.0, 0.0, 0.4896], ["Ga", 0.1667, 0.3333, 0.4896], ["Ga", 0.3333, 0.6667, 0.4896], ["Ga", 0.3333, 0.1667, 0.4896], ["Ga", 0.5, 0.5, 0.4896], ["Ga", 0.6667, 0.8333, 0.4896], ["Ga", 0.5, 0.0, 0.4896], ["Ga", 0.6667, 0.3333, 0.4896], ["Ga", 0.8333, 0.6667, 0.4896], ["Ga", 0.8333, 0.1667, 0.4896], ["N", 0.1667, 0.6667, 0.4759], ["N", 0.3333, 1.0, 0.4759], ["N", 0.1667, 0.1667, 0.4759], ["N", 0.3333, 0.5, 0.4759], ["N", 0.5, 0.8333, 0.4759], ["N", 0.5, 0.3333, 0.4759], ["N", 0.6667, 0.6667, 0.4759], ["N", 0.8333, 1.0, 0.4759], ["N", 0.6667, 0.1667, 0.4759], ["N", 0.8333, 0.5, 0.4759], ["N", 0.0, 0.8333, 0.4759], ["N", 1.0, 0.3333, 0.4759], ["Ga", 0.1667, 0.6667, 0.434], ["Ga", 0.3333, 1.0, 0.434], ["Ga", 0.1667, 0.1667, 0.434], ["Ga", 0.3333, 0.5, 0.434], ["Ga", 0.5, 0.8333, 0.434], ["Ga", 0.5, 0.3333, 0.434], ["Ga", 0.6667, 0.6667, 0.434], ["Ga", 0.8333, 1.0, 0.434], ["Ga", 0.6667, 0.1667, 0.434], ["Ga", 0.8333, 0.5, 0.434], ["Ga", 0.0, 0.8333, 0.434], ["Ga", 1.0, 0.3333, 0.434], ["N", 0.0, 0.5, 0.4203], ["N", 0.1667, 0.8333, 0.4203], ["N", 0.0, 0.0, 0.4203], ["N", 0.1667, 0.3333, 0.4203], ["N", 0.3333, 0.6667, 0.4203], ["N", 0.3333, 0.1667, 0.4203], ["N", 0.5, 0.5, 0.4203], ["N", 0.6667, 0.8333, 0.4203], ["N", 0.5, 0.0, 0.4203], ["N", 0.6667, 0.3333, 0.4203], ["N", 0.8333, 0.6667, 0.4203], ["N", 0.8333, 0.1667, 0.4203], ["Ga", 0.0, 0.5, 0.3784], ["Ga", 0.1667, 0.8333, 0.3784], ["Ga", 0.0, 0.0, 0.3784], ["Ga", 0.1667, 0.3333, 0.3784], ["Ga", 0.3333, 0.6667, 0.3784], ["Ga", 0.3333, 0.1667, 0.3784], ["Ga", 0.5, 0.5, 0.3784], ["Ga", 0.6667, 0.8333, 0.3784], ["Ga", 0.5, 0.0, 0.3784], ["Ga", 0.6667, 0.3333, 0.3784], ["Ga", 0.8333, 0.6667, 0.3784], ["Ga", 0.8333, 0.1667, 0.3784], ["N", 0.1667, 0.6667, 0.3646], ["N", 0.3333, 1.0, 0.3646], ["N", 0.1667, 0.1667, 0.3646], ["N", 0.3333, 0.5, 0.3646], ["N", 0.5, 0.8333, 0.3646], ["N", 0.5, 0.3333, 0.3646], ["N", 0.6667, 0.6667, 0.3646], ["N", 0.8333, 1.0, 0.3646], ["N", 0.6667, 0.1667, 0.3646], ["N", 0.8333, 0.5, 0.3646], ["N", 0.0, 0.8333, 0.3646], ["N", 1.0, 0.3333, 0.3646], ["H", 0.3333, 1.0, 0.3428], ["H", 0.1667, 0.1667, 0.3428], ["H", 0.3333, 0.5, 0.3428], ["H", 0.5, 0.8333, 0.3428], ["H", 0.6667, 0.6667, 0.3428], ["H", 0.6667, 0.1667, 0.3428], ["H", 0.8333, 0.5, 0.3428], ["H", 0.0, 0.8333, 0.3428], ["H", 1.0, 0.3333, 0.3428], ["Ga", 0.9987, 0.5024, 0.9984], ["Ga", 0.1672, 0.8371, 0.0008], ["Ga", 0.0003, 0.0029, 0.9991], ["Ga", 0.1666, 0.3355, 0.0002], ["Ga", 0.3323, 0.6691, 0.0014], ["Ga", 0.3342, 0.1685, 0.0], ["Ga", 0.5002, 0.5009, 0.0019], ["Ga", 0.6685, 0.8376, 0.0002], ["Ga", 0.5023, 0.0029, 0.9998], ["Ga", 0.6693, 0.3353, 0.998], ["Ga", 0.8344, 0.6709, 0.0002], ["Ga", 0.8323, 0.1707, 0.9978], ["N", 0.1643, 0.6681, 0.0136], ["N", 0.335, 0.0021, 0.0137], ["N", 0.1661, 0.1683, 0.0137], ["N", 0.333, 0.5019, 0.0142], ["N", 0.501, 0.8351, 0.014], ["N", 0.5025, 0.3342, 0.0135], ["N", 0.6676, 0.67, 0.0139], ["N", 0.8346, 0.0051, 0.0129], ["N", 0.6678, 0.17, 0.0131], ["N", 0.8341, 0.5032, 0.0131], ["N", 0.0003, 0.837, 0.0137], ["N", 0.9987, 0.336, 0.0126], ["Ga", 0.1657, 0.6664, 0.0555], ["Ga", 0.3339, 0.0004, 0.0555], ["Ga", 0.1665, 0.1667, 0.0554], ["Ga", 0.333, 0.5, 0.0559], ["Ga", 0.5005, 0.8338, 0.0557], ["Ga", 0.5009, 0.3329, 0.0554], ["Ga", 0.6672, 0.6675, 0.0557], ["Ga", 0.8339, 0.0013, 0.055], ["Ga", 0.6673, 0.1675, 0.055], ["Ga", 0.8335, 0.5001, 0.0551], ["Ga", 0.0, 0.834, 0.0555], ["Ga", 0.9994, 0.3336, 0.0549], ["N", 0.0, 0.5, 0.0693], ["N", 0.1667, 0.8333, 0.0693], ["N", 0.0, 0.0, 0.0693], ["N", 0.1667, 0.3333, 0.0693], ["N", 0.3333, 0.6667, 0.0693], ["N", 0.3333, 0.1667, 0.0693], ["N", 0.5, 0.5, 0.0693], ["N", 0.6667, 0.8333, 0.0693], ["N", 0.5, 0.0, 0.0693], ["N", 0.6667, 0.3333, 0.0693], ["N", 0.8333, 0.6667, 0.0693], ["N", 0.8333, 0.1667, 0.0693], ["Ga", 0.0, 0.5, 0.1112], ["Ga", 0.1667, 0.8333, 0.1112], ["Ga", 0.0, 0.0, 0.1112], ["Ga", 0.1667, 0.3333, 0.1112], ["Ga", 0.3333, 0.6667, 0.1112], ["Ga", 0.3333, 0.1667, 0.1112], ["Ga", 0.5, 0.5, 0.1112], ["Ga", 0.6667, 0.8333, 0.1112], ["Ga", 0.5, 0.0, 0.1112], ["Ga", 0.6667, 0.3333, 0.1112], ["Ga", 0.8333, 0.6667, 0.1112], ["Ga", 0.8333, 0.1667, 0.1112], ["N", 0.1667, 0.6667, 0.1249], ["N", 0.3333, 1.0, 0.1249], ["N", 0.1667, 0.1667, 0.1249], ["N", 0.3333, 0.5, 0.1249], ["N", 0.5, 0.8333, 0.1249], ["N", 0.5, 0.3333, 0.1249], ["N", 0.6667, 0.6667, 0.1249], ["N", 0.8333, 1.0, 0.1249], ["N", 0.6667, 0.1667, 0.1249], ["N", 0.8333, 0.5, 0.1249], ["N", 0.0, 0.8333, 0.1249], ["N", 1.0, 0.3333, 0.1249], ["Ga", 0.1667, 0.6667, 0.1668], ["Ga", 0.3333, 1.0, 0.1668], ["Ga", 0.1667, 0.1667, 0.1668], ["Ga", 0.3333, 0.5, 0.1668], ["Ga", 0.5, 0.8333, 0.1668], ["Ga", 0.5, 0.3333, 0.1668], ["Ga", 0.6667, 0.6667, 0.1668], ["Ga", 0.8333, 1.0, 0.1668], ["Ga", 0.6667, 0.1667, 0.1668], ["Ga", 0.8333, 0.5, 0.1668], ["Ga", 0.0, 0.8333, 0.1668], ["Ga", 1.0, 0.3333, 0.1668], ["N", 0.0, 0.5, 0.1806], ["N", 0.1667, 0.8333, 0.1806], ["N", 0.0, 0.0, 0.1806], ["N", 0.1667, 0.3333, 0.1806], ["N", 0.3333, 0.6667, 0.1806], ["N", 0.3333, 0.1667, 0.1806], ["N", 0.5, 0.5, 0.1806], ["N", 0.6667, 0.8333, 0.1806], ["N", 0.5, 0.0, 0.1806], ["N", 0.6667, 0.3333, 0.1806], ["N", 0.8333, 0.6667, 0.1806], ["N", 0.8333, 0.1667, 0.1806], ["Ga", 0.0, 0.5, 0.2225], ["Ga", 0.1667, 0.8333, 0.2225], ["Ga", 0.0, 0.0, 0.2225], ["Ga", 0.1667, 0.3333, 0.2225], ["Ga", 0.3333, 0.6667, 0.2225], ["Ga", 0.3333, 0.1667, 0.2225], ["Ga", 0.5, 0.5, 0.2225], ["Ga", 0.6667, 0.8333, 0.2225], ["Ga", 0.5, 0.0, 0.2225], ["Ga", 0.6667, 0.3333, 0.2225], ["Ga", 0.8333, 0.6667, 0.2225], ["Ga", 0.8333, 0.1667, 0.2225], ["N", 0.1667, 0.6667, 0.2362], ["N", 0.3333, 1.0, 0.2362], ["N", 0.1667, 0.1667, 0.2362], ["N", 0.3333, 0.5, 0.2362], ["N", 0.5, 0.8333, 0.2362], ["N", 0.5, 0.3333, 0.2362], ["N", 0.6667, 0.6667, 0.2362], ["N", 0.8333, 1.0, 0.2362], ["N", 0.6667, 0.1667, 0.2362], ["N", 0.8333, 0.5, 0.2362], ["N", 0.0, 0.8333, 0.2362], ["N", 1.0, 0.3333, 0.2362], ["H", 0.3333, 1.0, 0.258], ["H", 0.1667, 0.1667, 0.258], ["H", 0.3333, 0.5, 0.258], ["H", 0.5, 0.8333, 0.258], ["H", 0.6667, 0.6667, 0.258], ["H", 0.6667, 0.1667, 0.258], ["H", 0.8333, 0.5, 0.258], ["H", 0.0, 0.8333, 0.258], ["H", 1.0, 0.3333, 0.258], ["O", 0.5009, 0.6638, 0.688], ["O", 0.1831, 0.0143, 0.6829], ["O", 0.0251, 0.1945, 0.6894], ["Sc", 0.3833, 0.7639, 0.8767], ["O", 0.3346, 0.0253, 0.7414], ["Sc", 0.683, 0.99, 0.821], ["O", 0.1718, 0.175, 0.9158], ["O", 0.6702, 0.3318, 0.6397], ["O", 0.1694, 0.3414, 0.9605], ["O", 0.511, 0.2858, 0.7961], ["Sc", 0.0097, 0.347, 0.6651], ["O", 0.8687, 0.0267, 0.7304], ["O", 0.9969, 0.9978, 0.959], ["O", 0.8296, 0.003, 0.9155], ["O", 0.3349, 0.3191, 0.686], ["Sc", 0.8382, 0.5036, 0.6628], ["O", 0.9394, 0.8735, 0.7795], ["O", 0.5276, 0.5087, 0.6391], ["O", 0.5077, 0.0023, 0.6415], ["O", 0.0111, 0.8402, 0.9116], ["O", 0.6713, 0.4904, 0.6858], ["O", 0.4878, 0.3034, 0.7414], ["O", 0.6631, 0.9985, 0.6915], ["Sc", 0.3778, 0.8835, 0.8211], ["O", 0.3287, 0.6723, 0.9614], ["O", 0.8265, 0.1735, 0.9576], ["O", 0.8343, 0.1794, 0.6425], ["Sc", 0.3279, 0.3303, 0.9376], ["Sc", 0.5006, 0.3416, 0.6616], ["Sc", 0.544, 0.6459, 0.826], ["Sc", 0.6653, 0.5006, 0.9392], ["Sc", 0.0097, 0.8418, 0.6624], ["O", 0.9977, 0.0018, 0.6421], ["Sc", 0.2987, 0.8221, 0.7308], ["O", 0.1383, 0.0865, 0.7362], ["Al", 0.7622, 0.2252, 0.8696], ["O", 0.3216, 0.6906, 0.641], ["O", 0.6914, 0.3553, 0.9586], ["Sc", 0.5025, 0.1309, 0.7675], ["Sc", 0.8322, 0.8407, 0.9322], ["O", 0.8384, 0.6729, 0.6404], ["Sc", 0.8395, 0.3517, 0.9264], ["O", 0.5499, 0.0789, 0.8085], ["O", 0.8349, 0.6783, 0.96], ["Sc", 0.8452, 0.9959, 0.6859], ["Sc", 0.1736, 0.0153, 0.9348], ["Sc", 0.3376, 0.8526, 0.938], ["Sc", 0.0661, 0.2074, 0.7332], ["Sc", 0.9329, 0.7035, 0.723], ["O", 0.8257, 0.5349, 0.9131], ["Sc", 0.1689, 0.5079, 0.9337], ["O", 0.4646, 0.542, 0.7892], ["O", 0.8158, 0.5304, 0.7391], ["O", 0.261, 0.9593, 0.8012], ["Al", 0.2351, 0.0788, 0.8236], ["O", 0.5063, 0.9923, 0.9606], ["O", 0.6415, 0.2811, 0.8563], ["Al", 0.8202, 0.9168, 0.7639], ["O", 0.647, 0.6609, 0.9146], ["O", 0.0122, 0.6734, 0.6845], ["O", 0.8522, 0.8141, 0.6909], ["Al", 0.5318, 0.2113, 0.8267], ["O", 0.9258, 0.6893, 0.8507], ["O", 0.671, 0.8393, 0.96], ["Sc", 0.6608, 0.6616, 0.6672], ["O", 0.5003, 0.502, 0.9619], ["O", 0.2581, 0.3689, 0.74], ["O", 0.0147, 0.5171, 0.6407], ["Sc", 0.102, 0.8274, 0.8713], ["Sc", 0.6794, 0.3623, 0.7218], ["Sc", 0.9078, 0.8254, 0.8234], ["O", 0.4727, 0.7799, 0.8066], ["O", 0.3225, 0.6521, 0.7366], ["Sc", 0.1724, 0.1801, 0.6608], ["O", 0.8027, 0.1328, 0.8466], ["Sc", 0.6737, 0.0173, 0.7395], ["O", 0.7725, 0.0303, 0.7805], ["O", 0.6702, 0.1951, 0.7426], ["O", 0.3765, 0.1424, 0.8486], ["Sc", 0.1531, 0.9646, 0.7662], ["O", 0.6195, 0.5365, 0.8529], ["O", 0.3473, 0.5108, 0.9163], ["O", 0.6678, 0.1665, 0.9046], ["O", 0.1629, 0.5192, 0.6854], ["O", 0.4264, 0.6214, 0.8607], ["O", 0.3374, 0.1703, 0.6381], ["Sc", 0.3182, 0.5166, 0.7073], ["O", 0.8768, 0.3961, 0.8798], ["Sc", 0.7867, 0.5066, 0.8688], ["O", 0.1674, 0.8431, 0.9605], ["Sc", 0.3854, 0.3476, 0.7752], ["O", 0.0019, 0.512, 0.9579], ["Sc", 0.3281, 0.1719, 0.7159], ["O", 0.7324, 0.8245, 0.8253], ["O", 0.5115, 0.9256, 0.8547], ["Sc", 0.4979, 0.6755, 0.9406], ["Sc", 0.9985, 0.1709, 0.9334], ["O", 0.1779, 0.6854, 0.9137], ["O", 0.0843, 0.9639, 0.8437], ["O", 0.144, 0.3209, 0.6388], ["O", 0.0112, 0.341, 0.9168], ["Al", 0.1711, 0.6677, 0.6642], ["Sc", 0.4938, 0.8178, 0.6662], ["O", 0.3228, 0.9973, 0.909], ["Sc", 0.4739, 0.7141, 0.7662], ["O", 0.108, 0.7846, 0.7448], ["Sc", 0.6717, 0.1666, 0.6662], ["O", 0.3175, 0.8256, 0.6864], ["O", 0.8235, 0.3406, 0.6868], ["Sc", 0.3376, 0.0006, 0.6629], ["O", 0.3213, 0.1701, 0.9609], ["O", 0.2224, 0.175, 0.7949], ["O", 0.4878, 0.8295, 0.9156], ["O", 0.4975, 0.3533, 0.9081], ["O", 0.4933, 0.1733, 0.6862], ["O", 0.6618, 0.8261, 0.6434], ["Sc", 0.6652, 0.0125, 0.933], ["O", 0.2355, 0.7826, 0.8534], ["Sc", 0.0056, 0.6792, 0.9357], ["Sc", 0.5032, 0.5277, 0.8855], ["Sc", 0.4746, 0.1707, 0.8899], ["O", 0.1694, 0.8273, 0.6403], ["O", 0.6592, 0.7937, 0.7497], ["O", 0.48, 0.9127, 0.7547]]}, "structure_after_r2scan": {"lattice_angstrom": [[9.567, 5.524, 0.0], [-9.567, 5.524, 0.0], [0.0, 0.0, 46.699]], "sites_fractional": [["Ga", 0.0025, 0.5, 0.6003], ["Ga", 0.1671, 0.8291, 0.6001], ["Ga", 0.9981, 0.9988, 0.6017], ["Ga", 0.1654, 0.3323, 0.6003], ["Ga", 0.3314, 0.6655, 0.6021], ["Ga", 0.3339, 0.1649, 0.5986], ["Ga", 0.5021, 0.5002, 0.6005], ["Ga", 0.6673, 0.831, 0.6031], ["Ga", 0.5022, 0.9969, 0.601], ["Ga", 0.6663, 0.3299, 0.5999], ["Ga", 0.8322, 0.6651, 0.6005], ["Ga", 0.8342, 0.1658, 0.6025], ["N", 0.1669, 0.6646, 0.5864], ["N", 0.3348, 0.9967, 0.5871], ["N", 0.1652, 0.1641, 0.5869], ["N", 0.3338, 0.4998, 0.5879], ["N", 0.5012, 0.8302, 0.5879], ["N", 0.501, 0.3325, 0.5864], ["N", 0.6681, 0.668, 0.587], ["N", 0.832, 0.9985, 0.5884], ["N", 0.6674, 0.1636, 0.5872], ["N", 0.834, 0.4987, 0.5873], ["N", 0.0009, 0.8331, 0.5876], ["N", 0.9981, 0.3318, 0.587], ["Ga", 0.167, 0.6663, 0.545], ["Ga", 0.3339, 0.9993, 0.5452], ["Ga", 0.1659, 0.1662, 0.5452], ["Ga", 0.3335, 0.5005, 0.5457], ["Ga", 0.5005, 0.8328, 0.5459], ["Ga", 0.5005, 0.3338, 0.5449], ["Ga", 0.667, 0.6677, 0.5454], ["Ga", 0.8327, 0.9997, 0.5461], ["Ga", 0.667, 0.1661, 0.5455], ["Ga", 0.8337, 0.5001, 0.5454], ["Ga", 0.0002, 0.8337, 0.5455], ["Ga", 0.9992, 0.3329, 0.5454], ["N", 0.0, 0.5, 0.5315], ["N", 0.1667, 0.8333, 0.5315], ["N", 0.0, 0.0, 0.5315], ["N", 0.1667, 0.3333, 0.5315], ["N", 0.3333, 0.6667, 0.5315], ["N", 0.3333, 0.1667, 0.5315], ["N", 0.5, 0.5, 0.5315], ["N", 0.6667, 0.8333, 0.5315], ["N", 0.5, 0.0, 0.5315], ["N", 0.6667, 0.3333, 0.5315], ["N", 0.8333, 0.6667, 0.5315], ["N", 0.8333, 0.1667, 0.5315], ["Ga", 0.0, 0.5, 0.4896], ["Ga", 0.1667, 0.8333, 0.4896], ["Ga", 0.0, 0.0, 0.4896], ["Ga", 0.1667, 0.3333, 0.4896], ["Ga", 0.3333, 0.6667, 0.4896], ["Ga", 0.3333, 0.1667, 0.4896], ["Ga", 0.5, 0.5, 0.4896], ["Ga", 0.6667, 0.8333, 0.4896], ["Ga", 0.5, 0.0, 0.4896], ["Ga", 0.6667, 0.3333, 0.4896], ["Ga", 0.8333, 0.6667, 0.4896], ["Ga", 0.8333, 0.1667, 0.4896], ["N", 0.1667, 0.6667, 0.4759], ["N", 0.3333, 1.0, 0.4759], ["N", 0.1667, 0.1667, 0.4759], ["N", 0.3333, 0.5, 0.4759], ["N", 0.5, 0.8333, 0.4759], ["N", 0.5, 0.3333, 0.4759], ["N", 0.6667, 0.6667, 0.4759], ["N", 0.8333, 1.0, 0.4759], ["N", 0.6667, 0.1667, 0.4759], ["N", 0.8333, 0.5, 0.4759], ["N", 0.0, 0.8333, 0.4759], ["N", 1.0, 0.3333, 0.4759], ["Ga", 0.1667, 0.6667, 0.434], ["Ga", 0.3333, 1.0, 0.434], ["Ga", 0.1667, 0.1667, 0.434], ["Ga", 0.3333, 0.5, 0.434], ["Ga", 0.5, 0.8333, 0.434], ["Ga", 0.5, 0.3333, 0.434], ["Ga", 0.6667, 0.6667, 0.434], ["Ga", 0.8333, 1.0, 0.434], ["Ga", 0.6667, 0.1667, 0.434], ["Ga", 0.8333, 0.5, 0.434], ["Ga", 0.0, 0.8333, 0.434], ["Ga", 1.0, 0.3333, 0.434], ["N", 0.0, 0.5, 0.4203], ["N", 0.1667, 0.8333, 0.4203], ["N", 0.0, 0.0, 0.4203], ["N", 0.1667, 0.3333, 0.4203], ["N", 0.3333, 0.6667, 0.4203], ["N", 0.3333, 0.1667, 0.4203], ["N", 0.5, 0.5, 0.4203], ["N", 0.6667, 0.8333, 0.4203], ["N", 0.5, 0.0, 0.4203], ["N", 0.6667, 0.3333, 0.4203], ["N", 0.8333, 0.6667, 0.4203], ["N", 0.8333, 0.1667, 0.4203], ["Ga", 0.0, 0.5, 0.3784], ["Ga", 0.1667, 0.8333, 0.3784], ["Ga", 0.0, 0.0, 0.3784], ["Ga", 0.1667, 0.3333, 0.3784], ["Ga", 0.3333, 0.6667, 0.3784], ["Ga", 0.3333, 0.1667, 0.3784], ["Ga", 0.5, 0.5, 0.3784], ["Ga", 0.6667, 0.8333, 0.3784], ["Ga", 0.5, 0.0, 0.3784], ["Ga", 0.6667, 0.3333, 0.3784], ["Ga", 0.8333, 0.6667, 0.3784], ["Ga", 0.8333, 0.1667, 0.3784], ["N", 0.1667, 0.6667, 0.3646], ["N", 0.3333, 1.0, 0.3646], ["N", 0.1667, 0.1667, 0.3646], ["N", 0.3333, 0.5, 0.3646], ["N", 0.5, 0.8333, 0.3646], ["N", 0.5, 0.3333, 0.3646], ["N", 0.6667, 0.6667, 0.3646], ["N", 0.8333, 1.0, 0.3646], ["N", 0.6667, 0.1667, 0.3646], ["N", 0.8333, 0.5, 0.3646], ["N", 0.0, 0.8333, 0.3646], ["N", 1.0, 0.3333, 0.3646], ["H", 0.3333, 1.0, 0.3428], ["H", 0.1667, 0.1667, 0.3428], ["H", 0.3333, 0.5, 0.3428], ["H", 0.5, 0.8333, 0.3428], ["H", 0.6667, 0.6667, 0.3428], ["H", 0.6667, 0.1667, 0.3428], ["H", 0.8333, 0.5, 0.3428], ["H", 0.0, 0.8333, 0.3428], ["H", 1.0, 0.3333, 0.3428], ["Ga", 0.9978, 0.5005, 0.9987], ["Ga", 0.1661, 0.8351, 0.0009], ["Ga", 0.9993, 0.0008, 0.9992], ["Ga", 0.1656, 0.3335, 0.0003], ["Ga", 0.3315, 0.6672, 0.0014], ["Ga", 0.3329, 0.1666, 0.0002], ["Ga", 0.4991, 0.499, 0.0019], ["Ga", 0.6674, 0.8356, 0.0001], ["Ga", 0.501, 0.0008, 0.9998], ["Ga", 0.6684, 0.3333, 0.9984], ["Ga", 0.8332, 0.6687, 0.0002], ["Ga", 0.8311, 0.1684, 0.998], ["N", 0.1639, 0.6665, 0.0136], ["N", 0.334, 0.0004, 0.0137], ["N", 0.1651, 0.1665, 0.0138], ["N", 0.3321, 0.5001, 0.0142], ["N", 0.5002, 0.8334, 0.014], ["N", 0.5016, 0.3325, 0.0135], ["N", 0.6667, 0.6683, 0.0139], ["N", 0.8337, 0.0032, 0.0129], ["N", 0.6668, 0.1679, 0.0132], ["N", 0.8334, 0.5015, 0.0133], ["N", 0.9994, 0.8351, 0.0137], ["N", 0.9978, 0.3342, 0.0128], ["Ga", 0.1657, 0.6663, 0.0555], ["Ga", 0.3339, 0.0003, 0.0555], ["Ga", 0.1663, 0.1665, 0.0554], ["Ga", 0.3329, 0.4998, 0.0559], ["Ga", 0.5004, 0.8337, 0.0556], ["Ga", 0.5007, 0.3328, 0.0554], ["Ga", 0.6671, 0.6674, 0.0557], ["Ga", 0.8337, 0.0011, 0.055], ["Ga", 0.6671, 0.1672, 0.055], ["Ga", 0.8334, 0.5, 0.0551], ["Ga", 0.9998, 0.8338, 0.0555], ["Ga", 0.9993, 0.3334, 0.0549], ["N", 0.0, 0.5, 0.0693], ["N", 0.1667, 0.8333, 0.0693], ["N", 0.0, 0.0, 0.0693], ["N", 0.1667, 0.3333, 0.0693], ["N", 0.3333, 0.6667, 0.0693], ["N", 0.3333, 0.1667, 0.0693], ["N", 0.5, 0.5, 0.0693], ["N", 0.6667, 0.8333, 0.0693], ["N", 0.5, 0.0, 0.0693], ["N", 0.6667, 0.3333, 0.0693], ["N", 0.8333, 0.6667, 0.0693], ["N", 0.8333, 0.1667, 0.0693], ["Ga", 0.0, 0.5, 0.1112], ["Ga", 0.1667, 0.8333, 0.1112], ["Ga", 0.0, 0.0, 0.1112], ["Ga", 0.1667, 0.3333, 0.1112], ["Ga", 0.3333, 0.6667, 0.1112], ["Ga", 0.3333, 0.1667, 0.1112], ["Ga", 0.5, 0.5, 0.1112], ["Ga", 0.6667, 0.8333, 0.1112], ["Ga", 0.5, 0.0, 0.1112], ["Ga", 0.6667, 0.3333, 0.1112], ["Ga", 0.8333, 0.6667, 0.1112], ["Ga", 0.8333, 0.1667, 0.1112], ["N", 0.1667, 0.6667, 0.1249], ["N", 0.3333, 1.0, 0.1249], ["N", 0.1667, 0.1667, 0.1249], ["N", 0.3333, 0.5, 0.1249], ["N", 0.5, 0.8333, 0.1249], ["N", 0.5, 0.3333, 0.1249], ["N", 0.6667, 0.6667, 0.1249], ["N", 0.8333, 1.0, 0.1249], ["N", 0.6667, 0.1667, 0.1249], ["N", 0.8333, 0.5, 0.1249], ["N", 0.0, 0.8333, 0.1249], ["N", 1.0, 0.3333, 0.1249], ["Ga", 0.1667, 0.6667, 0.1668], ["Ga", 0.3333, 1.0, 0.1668], ["Ga", 0.1667, 0.1667, 0.1668], ["Ga", 0.3333, 0.5, 0.1668], ["Ga", 0.5, 0.8333, 0.1668], ["Ga", 0.5, 0.3333, 0.1668], ["Ga", 0.6667, 0.6667, 0.1668], ["Ga", 0.8333, 1.0, 0.1668], ["Ga", 0.6667, 0.1667, 0.1668], ["Ga", 0.8333, 0.5, 0.1668], ["Ga", 0.0, 0.8333, 0.1668], ["Ga", 1.0, 0.3333, 0.1668], ["N", 0.0, 0.5, 0.1806], ["N", 0.1667, 0.8333, 0.1806], ["N", 0.0, 0.0, 0.1806], ["N", 0.1667, 0.3333, 0.1806], ["N", 0.3333, 0.6667, 0.1806], ["N", 0.3333, 0.1667, 0.1806], ["N", 0.5, 0.5, 0.1806], ["N", 0.6667, 0.8333, 0.1806], ["N", 0.5, 0.0, 0.1806], ["N", 0.6667, 0.3333, 0.1806], ["N", 0.8333, 0.6667, 0.1806], ["N", 0.8333, 0.1667, 0.1806], ["Ga", 0.0, 0.5, 0.2225], ["Ga", 0.1667, 0.8333, 0.2225], ["Ga", 0.0, 0.0, 0.2225], ["Ga", 0.1667, 0.3333, 0.2225], ["Ga", 0.3333, 0.6667, 0.2225], ["Ga", 0.3333, 0.1667, 0.2225], ["Ga", 0.5, 0.5, 0.2225], ["Ga", 0.6667, 0.8333, 0.2225], ["Ga", 0.5, 0.0, 0.2225], ["Ga", 0.6667, 0.3333, 0.2225], ["Ga", 0.8333, 0.6667, 0.2225], ["Ga", 0.8333, 0.1667, 0.2225], ["N", 0.1667, 0.6667, 0.2362], ["N", 0.3333, 1.0, 0.2362], ["N", 0.1667, 0.1667, 0.2362], ["N", 0.3333, 0.5, 0.2362], ["N", 0.5, 0.8333, 0.2362], ["N", 0.5, 0.3333, 0.2362], ["N", 0.6667, 0.6667, 0.2362], ["N", 0.8333, 1.0, 0.2362], ["N", 0.6667, 0.1667, 0.2362], ["N", 0.8333, 0.5, 0.2362], ["N", 0.0, 0.8333, 0.2362], ["N", 1.0, 0.3333, 0.2362], ["H", 0.3333, 1.0, 0.258], ["H", 0.1667, 0.1667, 0.258], ["H", 0.3333, 0.5, 0.258], ["H", 0.5, 0.8333, 0.258], ["H", 0.6667, 0.6667, 0.258], ["H", 0.6667, 0.1667, 0.258], ["H", 0.8333, 0.5, 0.258], ["H", 0.0, 0.8333, 0.258], ["H", 1.0, 0.3333, 0.258], ["O", 0.4982, 0.6536, 0.6879], ["O", 0.182, 0.005, 0.6826], ["O", 0.0223, 0.184, 0.69], ["Sc", 0.3811, 0.7562, 0.877], ["O", 0.329, 0.0117, 0.7417], ["Sc", 0.6798, 0.9801, 0.8223], ["O", 0.1683, 0.1697, 0.9161], ["O", 0.6682, 0.3233, 0.6397], ["O", 0.1671, 0.3369, 0.9607], ["O", 0.5086, 0.2761, 0.7963], ["Sc", 0.0071, 0.3377, 0.6653], ["O", 0.865, 0.0164, 0.7317], ["O", 0.9938, 0.9936, 0.9592], ["O", 0.8258, 0.9971, 0.9156], ["O", 0.3327, 0.3089, 0.6863], ["Sc", 0.8359, 0.4943, 0.6625], ["O", 0.9356, 0.8664, 0.7808], ["O", 0.5259, 0.499, 0.6391], ["O", 0.5062, 0.9941, 0.6413], ["O", 0.0084, 0.8354, 0.9121], ["O", 0.6696, 0.4814, 0.6857], ["O", 0.4837, 0.2893, 0.7415], ["O", 0.6616, 0.9888, 0.6918], ["Sc", 0.3752, 0.8752, 0.8215], ["O", 0.3265, 0.6677, 0.9615], ["O", 0.8236, 0.1679, 0.9579], ["O", 0.8329, 0.174, 0.6422], ["Sc", 0.3251, 0.3247, 0.9376], ["Sc", 0.4984, 0.3327, 0.6618], ["Sc", 0.5398, 0.6367, 0.8262], ["Sc", 0.662, 0.4946, 0.9394], ["Sc", 0.0089, 0.8333, 0.6623], ["O", 0.9984, 0.9932, 0.6419], ["Sc", 0.2921, 0.8087, 0.7307], ["O", 0.1335, 0.0731, 0.7356], ["Al", 0.7589, 0.2182, 0.87], ["O", 0.3198, 0.6823, 0.6409], ["O", 0.6889, 0.3506, 0.9591], ["Sc", 0.4975, 0.1202, 0.7676], ["Sc", 0.829, 0.8346, 0.932], ["O", 0.8368, 0.6649, 0.6403], ["Sc", 0.8359, 0.3457, 0.9269], ["O", 0.5464, 0.0688, 0.8087], ["O", 0.8323, 0.673, 0.9601], ["Sc", 0.8431, 0.9854, 0.6873], ["Sc", 0.1703, 0.0103, 0.9351], ["Sc", 0.3344, 0.848, 0.9379], ["Sc", 0.0637, 0.1961, 0.7338], ["Sc", 0.9257, 0.6892, 0.722], ["O", 0.8219, 0.5283, 0.9134], ["Sc", 0.1665, 0.5027, 0.9339], ["O", 0.459, 0.5315, 0.7894], ["O", 0.812, 0.5168, 0.7388], ["O", 0.253, 0.9432, 0.8013], ["Al", 0.232, 0.0671, 0.823], ["O", 0.5023, 0.9867, 0.9608], ["O", 0.6375, 0.2723, 0.8567], ["Al", 0.8142, 0.9062, 0.7651], ["O", 0.6442, 0.6549, 0.9149], ["O", 0.0101, 0.663, 0.684], ["O", 0.8508, 0.8039, 0.691], ["Al", 0.5301, 0.2021, 0.8268], ["O", 0.9261, 0.6848, 0.8522], ["O", 0.668, 0.834, 0.96], ["Sc", 0.6585, 0.652, 0.6673], ["O", 0.4974, 0.4975, 0.9621], ["O", 0.2553, 0.3565, 0.7401], ["O", 0.0132, 0.5086, 0.6406], ["Sc", 0.1037, 0.8257, 0.8721], ["Sc", 0.6758, 0.3493, 0.7214], ["Sc", 0.9046, 0.8169, 0.8245], ["O", 0.4692, 0.7696, 0.8074], ["O", 0.318, 0.6399, 0.7365], ["Sc", 0.1703, 0.1711, 0.6611], ["O", 0.8008, 0.1266, 0.8473], ["Sc", 0.6682, 0.0056, 0.7402], ["O", 0.7645, 0.0181, 0.7813], ["O", 0.6654, 0.1829, 0.7429], ["O", 0.3733, 0.1286, 0.8482], ["Sc", 0.1466, 0.9509, 0.766], ["O", 0.6175, 0.528, 0.8534], ["O", 0.3443, 0.5053, 0.9165], ["O", 0.6638, 0.1603, 0.9049], ["O", 0.1613, 0.5102, 0.6851], ["O", 0.4256, 0.6148, 0.8611], ["O", 0.3356, 0.1621, 0.6383], ["Sc", 0.3156, 0.5054, 0.7074], ["O", 0.8734, 0.3887, 0.8802], ["Sc", 0.7854, 0.5001, 0.869], ["O", 0.1648, 0.8386, 0.9607], ["Sc", 0.3825, 0.3373, 0.7751], ["O", 0.0, 0.5077, 0.9583], ["Sc", 0.324, 0.1581, 0.7158], ["O", 0.7293, 0.8152, 0.8266], ["O", 0.5112, 0.9176, 0.855], ["Sc", 0.4953, 0.6705, 0.9404], ["Sc", 0.9951, 0.1651, 0.9336], ["O", 0.174, 0.6799, 0.9142], ["O", 0.0826, 0.9575, 0.8439], ["O", 0.1414, 0.3112, 0.639], ["O", 0.0076, 0.3355, 0.9174], ["Al", 0.169, 0.6583, 0.664], ["Sc", 0.4916, 0.8079, 0.6665], ["O", 0.3185, 0.9914, 0.909], ["Sc", 0.468, 0.7034, 0.7668], ["O", 0.1001, 0.7724, 0.7439], ["Sc", 0.6698, 0.1567, 0.6662], ["O", 0.315, 0.8159, 0.6863], ["O", 0.8202, 0.331, 0.6867], ["Sc", 0.3361, 0.9908, 0.6628], ["O", 0.318, 0.1654, 0.9612], ["O", 0.2207, 0.1618, 0.7939], ["O", 0.4849, 0.8246, 0.9158], ["O", 0.4937, 0.3463, 0.9084], ["O", 0.4919, 0.1639, 0.6861], ["O", 0.658, 0.8158, 0.6433], ["Sc", 0.6617, 0.0066, 0.9332], ["O", 0.2364, 0.7795, 0.8543], ["Sc", 0.0022, 0.6735, 0.9358], ["Sc", 0.5003, 0.5203, 0.8857], ["Sc", 0.4728, 0.1646, 0.89], ["O", 0.1681, 0.8189, 0.6402], ["O", 0.655, 0.7814, 0.7508], ["O", 0.474, 0.8996, 0.7549]]}, "definitions": "The barrier for holes is the channel's valence edge less the insulator's, and that for electrons is the insulator's conduction edge less the channel's. By our own rule, the glass's valence edge passes over one filled level for every 20 anions, which in oxides usually puts it 0.2 to 0.7 eV under the highest, and with nitrogen can put it further. Its conduction edge passes over up to as many empty levels that are spread over fewer than ten atoms.", "run_times": ["r²SCAN and HSE06 on the channel's crystal (4 atoms): 11 s on 16 vCPUs (Intel Xeon).", "melt, quench and vibrations of the glass with PET-MAD, 6 runs (105 atoms): 1,690 to 1,758 s each on 4 vCPUs (AMD EPYC).", "r²SCAN relaxation of the glass in the DFT code, 6 runs (105 atoms): 90 to 302 s each on 16 vCPUs (AMD EPYC, Intel Xeon).", "levels of the glass in the DFT code, once with HSE06 and twice with dielectric-dependent PBE0, 6 runs (105 atoms): 228 to 776 s each on 16 vCPUs (AMD EPYC, Intel Xeon).", "melt and quench of the insulator on the channel with PET-MAD, 10 runs (292 atoms): 810 to 1,954 s each on 16 vCPUs (AMD EPYC, Intel Xeon).", "r²SCAN relaxation of the stack in the DFT code, 10 runs (382 atoms): 311 to 629 s each on 16 vCPUs (AMD EPYC, Intel Xeon)."]}